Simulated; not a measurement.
{"formula": "Nb12AuGa3", "space_group": "Pmmm", "property": "Bader charges", "method": {"name": "r²SCAN, with Bader's analysis of the density", "program": "our DFT code", "known_error": "In our tests on over 100 crystals, our DFT code's and VASP's mean charges of an element differed by 0.01 e in the median, and by about 0.3 e at most, in perchlorates, where our DFT code's match a calculation with all the electrons."}, "notes": ["Sites are numbered by element in the order of the structure's list, and are given only where an element's atoms differ by 0.05 e or more.", "A Bader charge is not an oxidation state: in a salt it's usually smaller, and in an alloy it also counts how the atoms share the space.", "Our own script averages the atoms' charges, and gives any maximum of the density on a bond between two like atoms of a non-metal or metalloid to those atoms.", "Electrons between the atoms, as in an electride, count as an atom's unless the density has a maximum there.", "The values leave out spin–orbit coupling."], "caution": "The crystal's structure or ground state is in some doubt; see the notes after the results.", "values": {"mean_charges_e": {"Nb": 0.37, "Au": -1.77, "Ga": -0.89}, "charges_of_unlike_sites_e": {"Nb1": 0.45, "Nb2": 0.31, "Nb3": 0.42, "Nb4": 0.31, "Nb5": 0.36}, "mean_basin_volumes_Å3": {"Nb": 16.8, "Au": 22.3, "Ga": 17.7}}, "structure": {"cell": {"a": 5.169, "b": 5.184, "c": 10.357}, "sites": [["Nb", "2m", 0, 0.2511, 0], ["Nb", "2n", 0, 0.249, 0.5], ["Nb", "2s", 0.5, 0, 0.1219], ["Nb", "2s", 0.5, 0, 0.3723], ["Nb", "4x", 0.2498, 0.5, 0.2524], ["Au", "1f", 0.5, 0.5, 0], ["Ga", "1h", 0.5, 0.5, 0.5], ["Ga", "2q", 0, 0, 0.2514]], "relaxed_in": "r²SCAN", "starting_structure": "a calculated one from the Alexandria database"}, "ground_state": {"method": "r²SCAN", "program": "our DFT code", "energy_above_hull_meV_per_atom": 37, "magnetic_order": "ferromagnetic", "kind_of_order_is_decided_in_this_method": false}, "notes_on_the_results": {"notes": ["The remaining notes are on the crystal's structure and ground state.", "The magnetic order is undecided, since the lowest states are too close to rank with confidence. DFT often gives a metal weak moments that the real one lacks, so this one's may not be real."]}, "run_times": {"this_property": ["Our DFT code, r²SCAN single point with Bader charges (16 atoms, 320 k-points, spin-polarised): 40 s on 16 vCPUs (AMD EPYC)."]}}